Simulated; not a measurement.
{"formula": "Ca2Au3Ga4Al", "space_group": "P-4m2", "property": "optical response and colour of a metal", "method": {"name": "r²SCAN", "program": "dft", "known_error": "In our tests on 21 metals, its reflectance near 633 nm missed the measured one by 4 percentage points in the median, but by 19 to 28 in copper, TiN and AuAl₂, and in an earlier test by 38 in VN."}, "notes": ["The spectrum is that of independent particles, without local fields or spin–orbit coupling. The free electrons' damping isn't calculated, but taken as 0.1 eV. The transitions between bands are smeared by 0.1 eV, and their lifetimes, which would smooth peaks and dips, are left out.", "A reflectance is a flat surface's at normal incidence, and the colour is that of its mirror reflection in daylight. They and ε are means over polarisations. The film is free-standing and has that mean ε, and the sunlight is AM1.5G. The sphere is far smaller than the wavelength, and a value for a range is a mean over photon energy.", "r²SCAN puts the filled d bands of Au too high, so any transitions from them begin too low, in a true metal by some tenths of an eV.", "The lowest plasmon is taken as the first energy at which ε₁ rises through zero with an ε₂ under 2, or under 5 if that zero is sharp. The strongest peak of energy loss can lie far higher. Over 8 eV ε₁ often grazes zero, so the plasmon can be many eV wide, and another zero could have counted. Its energy hasn't been tested against measurement."], "structure": {"cell": {"a": 4.184, "c": 11.35}, "sites": [["Ca", "2g", 0, 0.5, 0.2485], ["Au", "1a", 0, 0, 0], ["Au", "2g", 0, 0.5, 0.6389], ["Ga", "1c", 0.5, 0.5, 0.5], ["Ga", "1d", 0, 0, 0.5], ["Ga", "2g", 0, 0.5, 0.8608], ["Al", "1b", 0.5, 0.5, 0]], "relaxed_in": "r²SCAN", "starting_structure": "a calculated one from the Alexandria database"}, "values": {"unscreened_plasma_energy_of_free_electrons_eV": 5.85, "least_unscreened_plasma_energy_over_polarisations_eV": 5.14, "polarisation_of_plasmon_and_onset": "across c", "lowest_plasmon_eV": 12.75, "interband_onset_eV": null, "reflectance_percent": {"450 nm": 51, "550 nm": 51, "633 nm": 54, "650 nm": 54}, "permittivity_at_633_nm": {"ε1": -3.9, "ε2": 13}, "interband_ε2": {"0.5 eV": 75, "0.75 eV": 46, "1 eV": 22, "1.25 eV": 14, "1.5 eV": 10, "2 eV": 13, "3 eV": 11, "5 eV": 6.1}, "plasmonic_quality_−ε1/ε2_at_633_nm": 0.3, "colour_CIELAB": {"L*": 77, "a*": 2, "b*": 2, "C*": 2}, "sunlight_absorbed_by_an_opaque_piece_percent": 33, "daylight_through_a_10_nm_film_percent": 33, "width_of_hyperbolic_range_eV": 0.0, "absorption_of_a_small_sphere_in_water_um2_per_um3": {"400 to 700 nm": 22, "700 to 1350 nm": 5.7}, "mean_interband_ε2_from_800_to_2500_nm": 30}, "ground_state": {"method": "r²SCAN", "program": "dft", "energy_above_hull_meV_per_atom": 21, "magnetic_order": "none"}, "notes_on_the_results": {"notes": ["The free electrons' plasma energy is 5.85 eV (6.2 across c and 5.1 along c). The plasmon is given for light polarised across c, where the crystal conducts best. With the transitions between bands, the lowest plasmon lies at 12.75 eV, where that polarisation's ε₁ rises through zero and ε₂, with the free electrons' part, is 0.92.", "Up to 8 eV, the mean ε₂ of the transitions between bands has a local peak of 12 at 2.4 eV. For light polarised across c, the ε₂ of the transitions between bands is already over 1 at 0.3 eV, the lowest energy that is looked at, so no onset is given. A clear window, in which it stays under 1 just above the plasmon, is looked for only where the plasmon lies under 5 eV.", "At 633 nm, depending on the polarisation, it reflects 55% across c and 51% along c, a contrast of 4 points.", "The absorption of a small sphere of it in water has no strong, clear peak between 0.5 and 5 eV, but rises to 87 μm² per μm³ by 5 eV. The sphere's plasmon needs ε₁ near −3.5 and a small ε₂.", "From 2.47 eV to 3.14 eV, ε₁ is negative for one polarisation and positive for another. But to count as hyperbolic it has to be larger in size than ε₂ in both, and no such range is 0.05 eV wide. Within that stretch it comes nearest at 2.96 eV, where ε is −2.9 + 9.9i across c and 1.3 + 12i along c."]}, "run_times": {"this_property": ["r²SCAN single point with independent-particle optics (10 atoms, 288 k-points, 137 bands, k·p interpolation between the k-points): 1.8 min on 4 vCPUs (AMD EPYC)."]}}